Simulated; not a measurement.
{"formula": "Cs2LaGdO4", "space_group": "P-3m1", "property": "magnetic ordering temperature, exchange couplings and magnons", "method": {"name": "r²SCAN fit to collinear orders' energies, with a classical Monte Carlo", "program": "The DFT code and UppASD 6.0.2", "known_error": "Our tests had too few crystals with such spins to give its error."}, "notes": ["These values belong to the calculated collinear order, which may well not be the real one, and another order would have others.", "The couplings are from the energies of collinear orders, with the relaxed crystal held. 14 runs were made, in cells of up to 32 atoms. The k-meshes have 18 to 36 points.", "The model leaves out anisotropy, which can hold a collinear order against a small gain.", "The Curie–Weiss temperature is much rougher than an ordering temperature, and can have the wrong sign where couplings compete.", "A coupling's neighbours are the number of such pairs that an atom of its first site has, on average.", "With the same couplings, quantum spins S would have mean-field and Curie–Weiss temperatures (S + 1)/S times as large as these classical ones.", "The model leaves out the spins' dipolar energy, which matters where they order at a few kelvin.", "The remaining notes are on the crystal's structure and ground state.", "The gap in r²SCAN is typically 20 to 30% too narrow, by our tests.", "r²SCAN can choose the wrong magnetic order, or give one to a crystal that really has none."], "caution": "Some of these results are doubtful; see the notes after them.", "structure": {"cell": {"a": 3.678, "c": 13.742}, "sites": [["Cs", "2d", "1/3", "2/3", 0.2538], ["La", "1a", 0, 0, 0], ["Gd", "1b", 0, 0, 0.5], ["O", "2d", "1/3", "2/3", 0.5808], ["O", "2d", "1/3", "2/3", 0.9114]], "relaxed_in": "r²SCAN", "starting_structure": "a calculated one from the Open Quantum Materials Database"}, "values": {"neel_temperature_K": null, "mean_field_temperature_K": null, "curie_weiss_temperature_K": -20, "model_keeps_the_order": false, "magnon_bandwidth_meV": null, "mean_spins_with_what_they_induce_μB": {"Gd": 7.0}, "chief_couplings": [{"pair": "Gd–Gd", "distance_Å": 3.68, "neighbours": 6, "spins": "67% opposed", "J_meV": -0.85}, {"pair": "Gd–Gd", "distance_Å": 7.36, "neighbours": 6, "spins": "parallel", "J_meV": 0.0}]}, "ground_state": {"method": "r²SCAN", "program": "dft", "energy_above_hull_meV_per_atom": 16, "magnetic_order": "antiferromagnetic"}, "notes_on_the_results": {"notes": ["They are fitted to E = −Σ J e·e over pairs of unit vectors, so a positive J favours parallel spins. There are 4 couplings, out to 13.7 Å, which take in those of longer bonds. Of the couplings, 2 are too small to tell from none, and taken as none. The fit misses the energies by 0.00 meV per spin, where those energies span 3.4 meV per spin.", "All of one atom's couplings add up to: Gd +1.72 meV. In such a sum each counts as positive where it favours this order. In the model, parallel spins lie 3.4 meV per spin above this order, with the structure held.", "Cooled in UppASD, the model ends in a spiral or canted state, 0.41 meV per spin below this order. That gain is 32.1% of the cooled state's energy. In that state the Gd–Gd pairs at 3.68 Å that are parallel in this order have a mean cosine of −0.50, and the Gd–Gd pairs at 3.68 Å that are opposed in this order have a mean cosine of −0.50.", "In a classical Monte Carlo (UppASD) the cooled state orders at 3.0 K, against 9.8 K in mean field. Since that state isn't the collinear order that was calculated, neither of its temperatures is given as a value. In one direction its order has next to no stiffness, since its layers or chains are hardly coupled or since couplings cancel, and a lone layer or chain of such spins never quite orders. So the Monte Carlo's figure is only an estimate: the temperature at which the order spreads across the finite sample that was simulated, or across one of its layers. Whether and where the real crystal orders would depend on its anisotropy and on quantum fluctuations, which are left out."]}, "run_times": {"this_property": ["r²SCAN single point, 6 runs (16 atoms, spin-polarised): from 21 s to 33 s (both of those: 36 k-points) on 4 vCPUs (Intel Xeon), summing to 2.6 min.", "r²SCAN single point, 8 runs (32 atoms, spin-polarised): from 11 s to 41 s (both of those: 18 k-points) on 16 vCPUs (Intel Xeon), summing to 3.1 min.", "UppASD, classical Heisenberg Monte Carlo temperature scan with the model's ground state (2 spins and 12 couplings per cell, supercells of some thousands of spins): 63 s on 16 vCPUs (AMD EPYC).", "Together these used 76 vCPU-minutes."]}}